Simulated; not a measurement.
{"formula": "TaCrIr2", "space_group": "I4/mmm", "property": "magnetic ground state among collinear orders", "method": {"name": "r²SCAN", "program": "dft", "known_error": "On metals of V to Ni other than oxides and halides in our tests, it told rightly whether a magnet has a net moment or is an antiferromagnet in 82 of 96, made strong magnets' net moments 14% too large on average, and gave moments to 13 of 22 that have no magnetic order. Its competing phases and elements may have used any of our builds. Put on one zero, their energies agreed within 0.13 meV per atom in nine of ten, but about one magnetic run in fifty ended in another state."}, "notes": ["The moments are spins alone, and a site's is that within a sphere whose radius is about 0.4 of its atom's shortest bond.", "The values with spin–orbit coupling rest on a further run, with no atom moved and the spins started along c. All the others leave it out.", "r²SCAN puts the magnetic metals Cr, Fe and Co too low in energy beside many of their compounds, so one that has been made can seem unstable, most of all where that element is among its competing phases.", "Plain r²SCAN's moments in the antiferromagnetic metals that we tested were about right where the measured ones are large, but 1 to 2 μB too high where those are about 2 μB or less. Plain r²SCAN also gives moments, small or large, to many metals that have no magnetic order."], "caution": "Some of these results are doubtful; see the notes after them.", "structure": {"cell": {"a": 4.022, "c": 7.385}, "sites": [["Ta", "2a", 0, 0, 0], ["Cr", "2b", 0, 0, 0.5], ["Ir", "4d", 0, 0.5, 0.25]], "relaxed_in": "r²SCAN", "starting_structure": "a calculated one from the Alexandria database"}, "values": {"magnetic_order": "antiferromagnetic", "kind_of_order_is_decided_in_this_method": true, "net_moment_μB_per_formula_unit": 0.0, "site_moments_μB": {"Cr": [2.93, -2.93]}, "with_spin_orbit": {"sizes_of_spin_moments_μB": {"Cr": 2.92}}, "without_it_on_the_same_k_points": {"sizes_of_spin_moments_μB": {"Cr": 2.93}}, "list_of_orders": [{"order": "the ground state's order (spins opposed in half of the Cr–Cr pairs at 4.03 Å, half at 4.65 Å and 5/9 at 7.35 Å)", "energy_meV_per_magnetic_atom": -153}, {"order": "spins opposed in none of the Cr–Cr pairs at 4.03 Å, all at 4.65 Å and 8/9 at 7.35 Å", "energy_meV_per_magnetic_atom": -139}, {"order": "spins opposed in all of the Cr–Cr pairs at 4.03 Å, half at 4.65 Å and 5/9 at 7.35 Å", "energy_meV_per_magnetic_atom": -85}, {"order": "spins opposed in all of the Cr–Cr pairs at 4.03 Å, half at 4.65 Å and 4/9 at 7.35 Å", "energy_meV_per_magnetic_atom": -54}, {"order": "parallel spins", "energy_meV_per_magnetic_atom": 0}]}, "ground_state": {"method": "r²SCAN", "program": "dft", "energy_above_hull_meV_per_atom": 40}, "notes_on_the_results": {"notes": ["By their coarse meshes of k-points, the list's energies can be several meV off.", "Spins are opposed in half of the Cr–Cr pairs at 4.02 Å and in half at 4.66 Å. The spins form alternating (101) layers, 3.5 Å apart.", "This is the lowest state found from six collinear starts. The list's distances and energies, per Cr, are from rougher runs with fewer k-points, on the structure relaxed from parallel spins. With the two compared states relaxed and with the full k-points, this state lies 159 meV per Cr below parallel spins. The list leaves out the state without moments, which lies at +602."]}}